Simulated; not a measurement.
{"series": "A film of tetragonal (P4mm) PbZr₀.₅Ti₀.₅O₃ (001), 17 cation planes thick, at the polar bulk's lattice, between Ir(001) electrodes", "what_changes": "the film's endings", "about": "These values are gathered from the members' own records, and the series may have further members that aren't given here. A pair of members is compared in the methods that have both. The methods disagree on it if two put it in opposite orders, each by more than any stated margin, and it's otherwise too close to tell if one is within that margin. Signs are counted likewise. A percentage is null where the mean size is within the margin. Agreement between methods doesn't show that they're right.", "quantities": [{"quantity": "the electron barrier at the top electrode, with the polarisation pointing towards it, with HSE06's band edges, in eV", "methods_and_checks": ["Each is a shorted, periodic stack at 0 K, relaxed in r²SCAN+rVV10 in VASP from one domain, with interfaces that the learned potential PET-MAD proposed. The other methods are single points on that structure. The electrodes are strained onto the film, by amounts and in cells that can differ between members. An alloy is one ordered arrangement. A stack with an electrode of pure Fe, Co or Ni has collinear spin, and any other has no spin, even if it's magnetic. A barrier is the distance from the Fermi level to the film's band edge, extrapolated to its outermost cations along the straight line of the electrostatic potential at its middle's atoms, whose slope is the field. In a polar (001) fluorite that line is fitted with a tail from each face, which falls to 31% a plane, so its field is the one that the middle would have without the faces' distortions. The values with HSE06's edges are r²SCAN+rVV10's, moved by HSE06's shift of the edge in the film's bulk, so for one bulk their changes are r²SCAN+rVV10's own. These ideal interfaces miss our marks against measured ones, which are rough, oxidised and full of defects. Our 52 barriers with HSE06's edges are a mean of 0.6 eV (28%) off, counting three that we couldn't calculate as wholly wrong, and their changes between electrodes 0.47 eV (94%), with 71% of signs right. In GaN the Fermi level always came out too near the valence band, by up to 1.2 eV. In our own tests, HSE06 in the whole stack differed from its edges alone by a mean of 0.15 eV, and by up to 0.7 (25%). An electrode twice as thick moved two stacks' barriers by up to 0.07 eV (3%), and Quantum ESPRESSO matched VASP's PBEsol barriers to a mean of 0.01 eV (under 1%). Faces of nearly the same energy can have very different barriers, and the search can miss a lower one. Between HfO₂, Hf₀.₅Zr₀.₅O₂ and ZrO₂ on one electrode, beyond the usual shift between those films, 30% of the barriers differed by over 0.25 eV (14% of their mean), and the worst by 2.5 eV, which can reverse the change on switching. So such a difference may come from the face that was found, and not from the film or electrode."]}, {"quantity": "the electron barrier at the top electrode, with the polarisation pointing towards it, in eV", "methods_and_checks": ["Each is a shorted, periodic stack at 0 K, relaxed in r²SCAN+rVV10 in VASP from one domain, with interfaces that the learned potential PET-MAD proposed. The other methods are single points on that structure. The electrodes are strained onto the film, by amounts and in cells that can differ between members. An alloy is one ordered arrangement. A stack with an electrode of pure Fe, Co or Ni has collinear spin, and any other has no spin, even if it's magnetic. A barrier is the distance from the Fermi level to the film's band edge, extrapolated to its outermost cations along the straight line of the electrostatic potential at its middle's atoms, whose slope is the field. In a polar (001) fluorite that line is fitted with a tail from each face, which falls to 31% a plane, so its field is the one that the middle would have without the faces' distortions. These ideal interfaces miss our marks against measured ones, which are rough, oxidised and full of defects. Our 52 barriers with HSE06's edges are a mean of 0.6 eV (28%) off, counting three that we couldn't calculate as wholly wrong, and their changes between electrodes 0.47 eV (94%), with 71% of signs right. In GaN the Fermi level always came out too near the valence band, by up to 1.2 eV. In our own tests, HSE06 in the whole stack differed from its edges alone by a mean of 0.15 eV, and by up to 0.7 (25%). An electrode twice as thick moved two stacks' barriers by up to 0.07 eV (3%), and Quantum ESPRESSO matched VASP's PBEsol barriers to a mean of 0.01 eV (under 1%). Faces of nearly the same energy can have very different barriers, and the search can miss a lower one. Between HfO₂, Hf₀.₅Zr₀.₅O₂ and ZrO₂ on one electrode, beyond the usual shift between those films, 30% of the barriers differed by over 0.25 eV (14% of their mean), and the worst by 2.5 eV, which can reverse the change on switching. So such a difference may come from the face that was found, and not from the film or electrode."], "members": [{"member": "ending in (Zr,Ti)O₂", "note": "It has doubts on the k-mesh. ", "r²SCAN+rVV10": -0.09, "PBEsol": -0.15, "LDA": -0.17, "RPBE": -0.15, "TASK": -0.02}, {"member": "ending in PbO", "note": "Symmetry holds its faces, which may be at a saddle point.", "r²SCAN+rVV10": 1.51, "PBEsol": 1.24, "LDA": 1.17, "RPBE": 1.28, "TASK": 1.76}], "agreement": {"margin": 0.05, "all methods": {"on_each_member's_sign": {"agree": 1, "disagree": 0, "too_close_to_tell": 1}, "on_each_pair's_order": {"agree": 1, "disagree": 0}}, "PBEsol against r²SCAN+rVV10": {"on_each_member's_sign": {"agree": 2, "disagree": 0}, "on_each_pair's_order": {"agree": 1, "disagree": 0}, "mean_difference": -0.165, "mean_absolute_difference_as_percent_of_the_mean_size": 20.6, "mean_absolute_difference_in_changes_between_members_as_percent_of_their_mean_size": 13.1}, "LDA against r²SCAN+rVV10": {"on_each_member's_sign": {"agree": 2, "disagree": 0}, "on_each_pair's_order": {"agree": 1, "disagree": 0}, "mean_difference": -0.21, "mean_absolute_difference_as_percent_of_the_mean_size": 26.3, "mean_absolute_difference_in_changes_between_members_as_percent_of_their_mean_size": 16.3}, "RPBE against r²SCAN+rVV10": {"on_each_member's_sign": {"agree": 2, "disagree": 0}, "on_each_pair's_order": {"agree": 1, "disagree": 0}, "mean_difference": -0.145, "mean_absolute_difference_as_percent_of_the_mean_size": 18.1, "mean_absolute_difference_in_changes_between_members_as_percent_of_their_mean_size": 10.6}, "TASK against r²SCAN+rVV10": {"on_each_member's_sign": {"agree": 1, "disagree": 0, "too_close_to_tell": 1}, "on_each_pair's_order": {"agree": 1, "disagree": 0}, "mean_difference": 0.16, "mean_absolute_difference_as_percent_of_the_mean_size": 20.0, "mean_absolute_difference_in_changes_between_members_as_percent_of_their_mean_size": 11.2}}}, {"quantity": "the electron barrier at the top electrode, with the polarisation pointing away from it, with HSE06's band edges, in eV", "methods_and_checks": ["Each is a shorted, periodic stack at 0 K, relaxed in r²SCAN+rVV10 in VASP from one domain, with interfaces that the learned potential PET-MAD proposed. The other methods are single points on that structure. The electrodes are strained onto the film, by amounts and in cells that can differ between members. An alloy is one ordered arrangement. A stack with an electrode of pure Fe, Co or Ni has collinear spin, and any other has no spin, even if it's magnetic. A barrier is the distance from the Fermi level to the film's band edge, extrapolated to its outermost cations along the straight line of the electrostatic potential at its middle's atoms, whose slope is the field. In a polar (001) fluorite that line is fitted with a tail from each face, which falls to 31% a plane, so its field is the one that the middle would have without the faces' distortions. The values with HSE06's edges are r²SCAN+rVV10's, moved by HSE06's shift of the edge in the film's bulk, so for one bulk their changes are r²SCAN+rVV10's own. These ideal interfaces miss our marks against measured ones, which are rough, oxidised and full of defects. Our 52 barriers with HSE06's edges are a mean of 0.6 eV (28%) off, counting three that we couldn't calculate as wholly wrong, and their changes between electrodes 0.47 eV (94%), with 71% of signs right. In GaN the Fermi level always came out too near the valence band, by up to 1.2 eV. In our own tests, HSE06 in the whole stack differed from its edges alone by a mean of 0.15 eV, and by up to 0.7 (25%). An electrode twice as thick moved two stacks' barriers by up to 0.07 eV (3%), and Quantum ESPRESSO matched VASP's PBEsol barriers to a mean of 0.01 eV (under 1%). Faces of nearly the same energy can have very different barriers, and the search can miss a lower one. Between HfO₂, Hf₀.₅Zr₀.₅O₂ and ZrO₂ on one electrode, beyond the usual shift between those films, 30% of the barriers differed by over 0.25 eV (14% of their mean), and the worst by 2.5 eV, which can reverse the change on switching. So such a difference may come from the face that was found, and not from the film or electrode."], "members": [{"member": "ending in (Zr,Ti)O₂", "note": "It has doubts on the k-mesh. ", "HSE06's edges on r²SCAN+rVV10's line-up": 1.47}, {"member": "ending in PbO", "note": "Symmetry holds its faces, which may be at a saddle point.", "HSE06's edges on r²SCAN+rVV10's line-up": 1.7}]}, {"quantity": "the electron barrier at the top electrode, with the polarisation pointing away from it, in eV", "methods_and_checks": ["Each is a shorted, periodic stack at 0 K, relaxed in r²SCAN+rVV10 in VASP from one domain, with interfaces that the learned potential PET-MAD proposed. The other methods are single points on that structure. The electrodes are strained onto the film, by amounts and in cells that can differ between members. An alloy is one ordered arrangement. A stack with an electrode of pure Fe, Co or Ni has collinear spin, and any other has no spin, even if it's magnetic. A barrier is the distance from the Fermi level to the film's band edge, extrapolated to its outermost cations along the straight line of the electrostatic potential at its middle's atoms, whose slope is the field. In a polar (001) fluorite that line is fitted with a tail from each face, which falls to 31% a plane, so its field is the one that the middle would have without the faces' distortions. These ideal interfaces miss our marks against measured ones, which are rough, oxidised and full of defects. Our 52 barriers with HSE06's edges are a mean of 0.6 eV (28%) off, counting three that we couldn't calculate as wholly wrong, and their changes between electrodes 0.47 eV (94%), with 71% of signs right. In GaN the Fermi level always came out too near the valence band, by up to 1.2 eV. In our own tests, HSE06 in the whole stack differed from its edges alone by a mean of 0.15 eV, and by up to 0.7 (25%). An electrode twice as thick moved two stacks' barriers by up to 0.07 eV (3%), and Quantum ESPRESSO matched VASP's PBEsol barriers to a mean of 0.01 eV (under 1%). Faces of nearly the same energy can have very different barriers, and the search can miss a lower one. Between HfO₂, Hf₀.₅Zr₀.₅O₂ and ZrO₂ on one electrode, beyond the usual shift between those films, 30% of the barriers differed by over 0.25 eV (14% of their mean), and the worst by 2.5 eV, which can reverse the change on switching. So such a difference may come from the face that was found, and not from the film or electrode."], "members": [{"member": "ending in (Zr,Ti)O₂", "note": "It has doubts on the k-mesh. ", "r²SCAN+rVV10": 1.17, "PBEsol": 0.93, "LDA": 0.88, "RPBE": 0.98, "TASK": 1.44}, {"member": "ending in PbO", "note": "Symmetry holds its faces, which may be at a saddle point.", "r²SCAN+rVV10": 1.4, "PBEsol": 1.17, "RPBE": 1.22, "TASK": 1.67}]}, {"quantity": "the upward polarisation in the film's middle, as a share of the bulk's at the same strain, after relaxing from the upward state", "methods_and_checks": ["Each is a shorted, periodic stack at 0 K, relaxed in r²SCAN+rVV10 in VASP from one domain, with interfaces that the learned potential PET-MAD proposed. The other methods are single points on that structure. The electrodes are strained onto the film, by amounts and in cells that can differ between members. An alloy is one ordered arrangement. A stack with an electrode of pure Fe, Co or Ni has collinear spin, and any other has no spin, even if it's magnetic. The barriers' changes on switching also miss our mark. Eight are a mean of 0.7 eV (130%) from measured ones, which is worse than guessing no change. SrRuO₃'s screening length on BaTiO₃ is 2.1 and 3.4 times two measured ones. An electrode twice as thick moved two stacks' changes by 0.05 eV (14 and 10%). Faces of nearly the same energy can have very different barriers, and the search can miss a lower one. Between HfO₂, Hf₀.₅Zr₀.₅O₂ and ZrO₂ on one electrode, beyond the usual shift between those films, 30% of the barriers differed by over 0.25 eV (14% of their mean), and the worst by 2.5 eV, which can reverse the change on switching. So such a difference may come from the face that was found, and not from the film or electrode."], "members": [{"member": "ending in (Zr,Ti)O₂", "note": "It has doubts on the k-mesh. ", "r²SCAN+rVV10": 0.9}, {"member": "ending in PbO", "note": "Symmetry holds its faces, which may be at a saddle point.", "r²SCAN+rVV10": 1.02}]}, {"quantity": "the top electrode's electron barrier with the polarisation pointing away from it, less that with it pointing towards it, in eV", "methods_and_checks": ["Each is a shorted, periodic stack at 0 K, relaxed in r²SCAN+rVV10 in VASP from one domain, with interfaces that the learned potential PET-MAD proposed. The other methods are single points on that structure. The electrodes are strained onto the film, by amounts and in cells that can differ between members. An alloy is one ordered arrangement. A stack with an electrode of pure Fe, Co or Ni has collinear spin, and any other has no spin, even if it's magnetic. A barrier is the distance from the Fermi level to the film's band edge, extrapolated to its outermost cations along the straight line of the electrostatic potential at its middle's atoms, whose slope is the field. In a polar (001) fluorite that line is fitted with a tail from each face, which falls to 31% a plane, so its field is the one that the middle would have without the faces' distortions. A cubic electrode on a perovskite starts from one registry in both polarities, and otherwise each polarity has its own lowest interfaces. A change in their bonding can outweigh the imperfect screening, and reverse the sign. The barriers' changes on switching also miss our mark. Eight are a mean of 0.7 eV (130%) from measured ones, which is worse than guessing no change. SrRuO₃'s screening length on BaTiO₃ is 2.1 and 3.4 times two measured ones. An electrode twice as thick moved two stacks' changes by 0.05 eV (14 and 10%). Faces of nearly the same energy can have very different barriers, and the search can miss a lower one. Between HfO₂, Hf₀.₅Zr₀.₅O₂ and ZrO₂ on one electrode, beyond the usual shift between those films, 30% of the barriers differed by over 0.25 eV (14% of their mean), and the worst by 2.5 eV, which can reverse the change on switching. So such a difference may come from the face that was found, and not from the film or electrode."], "members": [{"member": "ending in (Zr,Ti)O₂", "note": "It has doubts on the k-mesh. "}, {"member": "ending in PbO", "note": "Symmetry holds its faces, which may be at a saddle point."}]}, {"quantity": "the top electrode's effective screening length, in Å", "methods_and_checks": ["Each is a shorted, periodic stack at 0 K, relaxed in r²SCAN+rVV10 in VASP from one domain, with interfaces that the learned potential PET-MAD proposed. The other methods are single points on that structure. The electrodes are strained onto the film, by amounts and in cells that can differ between members. An alloy is one ordered arrangement. A stack with an electrode of pure Fe, Co or Ni has collinear spin, and any other has no spin, even if it's magnetic. A barrier is the distance from the Fermi level to the film's band edge, extrapolated to its outermost cations along the straight line of the electrostatic potential at its middle's atoms, whose slope is the field. In a polar (001) fluorite that line is fitted with a tail from each face, which falls to 31% a plane, so its field is the one that the middle would have without the faces' distortions. The effective screening length is ε₀ times the barrier's change on switching, over the displacement field's. A cubic electrode on a perovskite starts from one registry in both polarities, and otherwise each polarity has its own lowest interfaces. A change in their bonding can outweigh the imperfect screening, and reverse the sign. The barriers' changes on switching also miss our mark. Eight are a mean of 0.7 eV (130%) from measured ones, which is worse than guessing no change. SrRuO₃'s screening length on BaTiO₃ is 2.1 and 3.4 times two measured ones. An electrode twice as thick moved two stacks' changes by 0.05 eV (14 and 10%). Faces of nearly the same energy can have very different barriers, and the search can miss a lower one. Between HfO₂, Hf₀.₅Zr₀.₅O₂ and ZrO₂ on one electrode, beyond the usual shift between those films, 30% of the barriers differed by over 0.25 eV (14% of their mean), and the worst by 2.5 eV, which can reverse the change on switching. So such a difference may come from the face that was found, and not from the film or electrode."], "members": [{"member": "ending in (Zr,Ti)O₂", "note": "It has doubts on the k-mesh. "}, {"member": "ending in PbO", "note": "Symmetry holds its faces, which may be at a saddle point."}]}, {"quantity": "the field along the polarisation, in MV/cm", "methods_and_checks": ["Each is a shorted, periodic stack at 0 K, relaxed in r²SCAN+rVV10 in VASP from one domain, with interfaces that the learned potential PET-MAD proposed. The other methods are single points on that structure. The electrodes are strained onto the film, by amounts and in cells that can differ between members. An alloy is one ordered arrangement. A stack with an electrode of pure Fe, Co or Ni has collinear spin, and any other has no spin, even if it's magnetic. A barrier is the distance from the Fermi level to the film's band edge, extrapolated to its outermost cations along the straight line of the electrostatic potential at its middle's atoms, whose slope is the field. In a polar (001) fluorite that line is fitted with a tail from each face, which falls to 31% a plane, so its field is the one that the middle would have without the faces' distortions. A cubic electrode on a perovskite starts from one registry in both polarities, and otherwise each polarity has its own lowest interfaces. A change in their bonding can outweigh the imperfect screening, and reverse the sign. The barriers' changes on switching also miss our mark. Eight are a mean of 0.7 eV (130%) from measured ones, which is worse than guessing no change. SrRuO₃'s screening length on BaTiO₃ is 2.1 and 3.4 times two measured ones. An electrode twice as thick moved two stacks' changes by 0.05 eV (14 and 10%). Faces of nearly the same energy can have very different barriers, and the search can miss a lower one. Between HfO₂, Hf₀.₅Zr₀.₅O₂ and ZrO₂ on one electrode, beyond the usual shift between those films, 30% of the barriers differed by over 0.25 eV (14% of their mean), and the worst by 2.5 eV, which can reverse the change on switching. So such a difference may come from the face that was found, and not from the film or electrode."], "members": [{"member": "ending in (Zr,Ti)O₂", "note": "It has doubts on the k-mesh. "}, {"member": "ending in PbO", "note": "Symmetry holds its faces, which may be at a saddle point."}]}]}